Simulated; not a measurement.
{"formula": "AlF3", "space_group": "P4/nmm", "property": "point defect", "of": {"defect": "F vacancy", "site": ["F", "8j", 0.1212, 0.1212, 0.0909]}, "method": {"name": "r²SCAN supercell at one k-point, searched from several starting structures in PBEsol, corrected for its size, and set against HSE06's band edges", "program": "VASP 6.6.1, with our DFT code for the band edges and the permittivity, and pydefect 0.10.1 for the correction", "known_error": "Seven anion vacancies' levels were 0.6 eV from measured ones on average; formation energies were 0.5 eV off for Schottky and Frenkel pairs, nearly all in halides, and a like calculation of neutral oxygen vacancies was 0.8 eV off."}, "notes": ["The remaining notes are on the crystal's structure and ground state.", "A real form can lie above another if it is made at high pressure or temperature. DFT can also misrank two forms, as r²SCAN puts rutile above anatase, and hcp Co above bcc.", "The gap of a halide in r²SCAN is typically 25 to 35% too narrow, by our tests."], "caution": "Some of these results are doubtful; see the notes after them.", "structure": {"origin_choice": 2, "cell": {"a": 10.2, "c": 7.188}, "sites": [["Al", "2c", 0.25, 0.25, 0.0907], ["Al", "2c", 0.25, 0.25, 0.5876], ["Al", "4d", 0, 0, 0], ["Al", "8i", 0.25, 0.5864, 0.6715], ["F", "2c", 0.25, 0.25, 0.3378], ["F", "2c", 0.25, 0.25, 0.8412], ["F", "4f", 0.75, 0.25, 0.2448], ["F", "8h", 0.1267, 0.8733, 0.5], ["F", "8i", 0.25, 0.0764, 0.5887], ["F", "8j", 0.1212, 0.1212, 0.0909], ["F", "16k", 0.0516, 0.6225, 0.1629]], "relaxed_in": "r²SCAN", "starting_structure": "a measured one from the Crystallography Open Database"}, "values": {"host_band_gap_eV": 10.03, "stable_charges": [1, 0, -1], "transition_levels": [{"charges": "+1/0", "above_valence_band_eV": 7.55, "below_conduction_band_eV": 2.47}, {"charges": "0/-1", "above_valence_band_eV": 7.71, "below_conduction_band_eV": 2.31}], "formation_energy_with_fermi_level_at_valence_band_top_eV": {"+1": -5.39, "0": 2.16, "-1": 9.88}, "formation_energy_with_fermi_level_in_mid_gap_eV": -0.37, "growth_for_these_energies": {"favours_the_defect": "most", "chemical_potentials_from_elements_at_0_K_eV": {"F": -5.13}, "in_equilibrium_with": ["elemental Al"]}, "opposite_growth": {"chemical_potentials_from_elements_at_0_K_eV": {"F": -1.09}, "in_equilibrium_with": ["F₂ gas at 1000 K and 1 bar"], "adds_to_formation_energy_eV": 4.04}, "unpaired_electrons": {"+1": 0, "0": 1, "-1": 0}, "capture_of_a_carrier": {"charge_before": 0, "captures": "hole", "zero_phonon_line_eV": 7.55, "relaxation_energy_eV": 2.52, "mean_phonon_energy_meV": 61, "huang_rhys_factor": 41.2, "classical_barrier_to_nonradiative_capture_eV": 2.51, "emission_peak_if_radiative_eV": 5.03, "emission_width_at_300_K_eV": 1.02}}, "ground_state": {"method": "r²SCAN", "program": "our DFT code", "energy_above_hull_meV_per_atom": 23, "magnetic_order": "none"}, "notes_on_the_results": {"notes": ["Charges from +1 to −1 were calculated, in a supercell of 128 atoms whose images lie 12.5 Å apart. There, at one mean-value k-point, away from Γ, VASP relaxed nine defect structures with PBEsol, and then, with r²SCAN, the best at each charge that the defect held. A relaxation stops, often at its first step in the second functional, once it is predicted to gain under 4 meV more in the first or 8 meV in the second, and that gain is counted. One that runs out of steps may have up to 50 meV left. The size correction (after Kumagai and Oba) uses a static permittivity of 4.4 to 4.8 by axis. Of three sites it is on the one that is lowest at a charge of +1, by 0.28 and 0.55 eV in PBEsol. Its other charges were started only there, and on another site its levels may differ. Of the seven sites that F has, only three were calculated.", "Aligned by the mean electrostatic potential, HSE06's valence-band top lies 1.17 eV below r²SCAN's, and its conduction-band bottom 0.25 eV above r²SCAN's, whose gap is 8.61 eV with the supercell's settings. Unless it is said below, a deep level stays put while those edges move, so its depth changes by that edge's shift.", "At a charge of +1, its 2 nearest Al (at first 1.86 Å away) move about 0.35 Å outwards. At a charge of 0, with one unpaired electron and 53% of the atoms' spin on two Al, its 2 nearest Al (at first 1.86 Å away) move about 0.05 Å outwards. At a charge of −1, its 2 nearest Al (at first 1.86 Å away) move by 0.2 to 0.7 Å inwards.", "At a charge of 0 the defect can capture a hole from the valence-band top, which frees 7.55 eV. The atoms then move, by 3.4 amu^½ Å in mass-weighted distance, and give 2.52 eV to phonons, so the emission peaks at 5.03 eV. Of that relaxation, 0.59 eV is the correction for the cell's size, mostly for the ions' polarisation beyond it. The motion and its forces are only those within the cell. By the forces that set off that motion, the phonons' mean energy is 61 meV, and so the Huang–Rhys factor is 41. That makes the band 0.93 eV wide at half its height in the cold, and 1.02 eV at 300 K. The two states' parabolas cross 2.5 eV up, which is the classical barrier to capture without light. Any error in HSE06's gap passes into these energies. Stiff modes rule the phonons' mean energy, so the Huang–Rhys factor is a lower bound. The hole is taken from its band's edge, though by this method it first traps itself in this crystal, by 1.93 eV, which would lower the zero-phonon line by as much. In our tests in GaN, this method's emission peaks were 0.15 to 0.9 eV too low.", "F₂ is taken as no richer than at 1000 K and 1 bar, and all else is at 0 K. With the Fermi level less than 5.39 eV above the valence-band top, or less than 0.15 eV below the conduction-band bottom, its energy is below zero, so it would form until it had pushed the Fermi level back.", "The charge 0 is stable by only 0.08 eV, which is within this method's error, so it may not be stable at all. HSE06 often makes so wide a gap too narrow, by a few tenths of an eV or, in the widest, by over 2 eV, so levels may lie further from one edge or both than is given, and one just inside the true gap may be missed. The edges' error also passes into the formation energies of charged states, and of those with a shallow or localised carrier.", "The remaining notes are on the crystal's structure and ground state.", "The crystal lies 23 meV per atom above another structure of this formula, a measured one (COD 1000467) in space group R-3c."]}, "run_times": {"this_property": ["Our DFT code, r²SCAN single point (64 atoms, 16 k-points): 34 s on 4 vCPUs (AMD EPYC).", "Our DFT code, HSE06 single point (64 atoms, 8 k-points): 1.8 min on 32 vCPUs (AMD EPYC).", "Our DFT code, r²SCAN single point with band energies (64 atoms, 36 k-points, bands at 4 k-points): 17 s on 16 vCPUs (AMD EPYC).", "Our DFT code, r²SCAN DFPT Γ-point phonons, permittivity and Born charges with their ground state (64 atoms, 16 k-points, further k-points of its own for the field's response): 3.8 min on 16 vCPUs (AMD EPYC).", "pydefect, finite-size charge corrections, 10 runs: 2 s each on 4 vCPUs (AMD EPYC), summing to 20 s.", "Its runs, timed or not, include those on the perfect crystal, and any on an element, but not those behind its hull of competing phases."]}}